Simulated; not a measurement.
{"formula": "Ba3Rh", "space_group": "Cmcm", "property": "magnetic ground state among collinear orders", "method": {"name": "r²SCAN+rVV10", "program": "dft", "known_error": "On metals with no moment on V to Ni or in an f shell in our tests, it told rightly whether a magnet has a net moment or is an antiferromagnet in 4 of 7, gave moments to 7 of 18 that have no magnetic order, and made weak magnets' moments several times too large. Its competing phases and elements may have used any of our builds. Put on one zero, their energies agreed within 0.13 meV per atom in nine of ten, but about one magnetic run in fifty ended in another state."}, "notes": ["The polarisation is averaged over about 0.1 eV."], "caution": "Some of these results are doubtful; see the notes after them.", "values": {"magnetic_order": "ferromagnetic", "kind_of_order_is_decided_in_this_method": true, "net_moment_μB_per_formula_unit": 0.17, "magnetisation_T": 0.012, "spin_polarisation_at_fermi_level_percent": 11, "list_of_orders": [{"order": "parallel spins", "energy_meV_per_magnetic_atom": 0}, {"order": "no moments", "energy_meV_per_magnetic_atom": 24}]}, "structure": {"cell": {"a": 4.306, "b": 14.61, "c": 10.69}, "sites": [["Ba", "4c", 0, 0.0998, 0.25], ["Ba", "8f", 0, 0.3508, 0.0784], ["Rh", "4c", 0, 0.7435, 0.25]], "relaxed_in": "r²SCAN+rVV10", "starting_structure": "a calculated one from the Open Quantum Materials Database"}, "ground_state": {"method": "r²SCAN+rVV10", "program": "dft", "energy_above_hull_meV_per_atom": 42}, "notes_on_the_results": {"notes": ["By their coarse meshes of k-points, the list's energies can be several meV off.", "The crystal lies 42 meV per atom above another structure of this formula, one built by analogy with a form of RhBr₃, in space group C2/m.", "The moment lies between the atoms. DFT often gives a metal weak moments that the real one lacks, so this one's may not be real.", "This is the lowest state found from eight collinear starts. The list's distances and energies, per Rh, are from rougher runs with fewer k-points, on the structure relaxed from parallel spins. With the two compared states relaxed and with the full k-points, the best other state lies 22 meV per Rh higher. Most of the moment lies outside the spheres of the atoms that count as magnetic, so these energies aren't couplings between those atoms' spins."]}}